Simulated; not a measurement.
{"formula": "C9H7ClN2S2", "space_group": "P2_1", "property": "electric field gradients and quadrupole couplings", "method": {"name": "r²SCAN+rVV10", "program": "dft", "known_error": "In our tests on 74 crystals, 83 quadrupole couplings of various elements lay typically 10% from the measured ones, and within 25% four times in five, though small ones can be far off."}, "notes": ["The gradients are for atoms at rest. Vzz is the tensor's principal value of largest size. A coupling is the size of eQVzz/h, for the isotope's tabulated quadrupole moment Q (Stone, IAEA, INDC(NDS)-0833, 2021). A site's number counts its element's sites in the structure's order.", "Our tests had no ²H, and no ¹⁴N in a molecule. Where water or a CH₃, NH₃ or NH₄ group turns, a measured coupling is an average, and can be far smaller."], "caution": "The crystal's structure or ground state is in some doubt; see the notes after the results.", "structure": {"cell": {"a": 3.802, "b": 22.771, "c": 5.917, "beta": 102.98}, "sites": [["C", "2a", 0.0102, 0, 0.2033], ["C", "2a", 0.2625, 0.0865, 0.1967], ["C", "2a", 0.2683, 0.4357, 0.0753], ["C", "2a", 0.291, 0.0842, 0.4321], ["C", "2a", 0.2653, 0.8092, 0.5946], ["C", "2a", 0.2855, 0.7837, 0.8073], ["C", "2a", 0.4407, 0.3818, 0.1556], ["C", "2a", 0.4562, 0.1277, 0.6121], ["C", "2a", 0.4225, 0.8654, 0.6166], ["H", "2a", 0.139, 0.7883, 0.4326], ["H", "2a", 0.2398, 0.4674, 0.2086], ["H", "2a", 0.255, 0.1477, 0.6945], ["H", "2a", 0.3674, 0.1225, 0.1119], ["H", "2a", 0.3392, 0.6071, 0.2509], ["H", "2a", 0.4379, 0.8936, 0.4716], ["H", "2a", 0.4173, 0.6627, 0.4678], ["N", "2a", 0.1047, 0.0401, 0.0684], ["N", "2a", 0.1547, 0.447, 0.8568], ["S", "2a", 0.1144, 0.0184, 0.4959], ["S", "2a", 0.5052, 0.3271, 0.9649], ["Cl", "2a", 0.1271, 0.7158, 0.8563]], "relaxed_in": "r²SCAN+rVV10", "starting_structure": "a measured one from the Crystallography Open Database"}, "values": {"sites": {"C1": {"Vzz_1e21_V_per_m2": -1.18, "asymmetry": 0.12}, "C2": {"Vzz_1e21_V_per_m2": -1.65, "asymmetry": 0.7}, "C3": {"Vzz_1e21_V_per_m2": 3.36, "asymmetry": 0.27}, "C4": {"Vzz_1e21_V_per_m2": -2.13, "asymmetry": 0.29}, "C5": {"Vzz_1e21_V_per_m2": 1.76, "asymmetry": 0.41}, "C6": {"Vzz_1e21_V_per_m2": 2.73, "asymmetry": 0.42}, "C7": {"Vzz_1e21_V_per_m2": -2.37, "asymmetry": 0.57}, "C8": {"Vzz_1e21_V_per_m2": 1.07, "asymmetry": 0.27}, "C9": {"Vzz_1e21_V_per_m2": 2.69, "asymmetry": 0.17}, "H1": {"Vzz_1e21_V_per_m2": 2.94, "asymmetry": 0.07, "isotope": "2H", "quadrupole_coupling_size_MHz": 0.203, "highest_NQR_line_MHz": 0.156}, "H2": {"Vzz_1e21_V_per_m2": 2.66, "asymmetry": 0.05, "isotope": "2H", "quadrupole_coupling_size_MHz": 0.184, "highest_NQR_line_MHz": 0.14}, "H3": {"Vzz_1e21_V_per_m2": 2.78, "asymmetry": 0.03, "isotope": "2H", "quadrupole_coupling_size_MHz": 0.192, "highest_NQR_line_MHz": 0.146}, "H4": {"Vzz_1e21_V_per_m2": 2.89, "asymmetry": 0.08, "isotope": "2H", "quadrupole_coupling_size_MHz": 0.199, "highest_NQR_line_MHz": 0.154}, "H5": {"Vzz_1e21_V_per_m2": 2.68, "asymmetry": 0.03, "isotope": "2H", "quadrupole_coupling_size_MHz": 0.185, "highest_NQR_line_MHz": 0.14}, "H6": {"Vzz_1e21_V_per_m2": 2.83, "asymmetry": 0.06, "isotope": "2H", "quadrupole_coupling_size_MHz": 0.196, "highest_NQR_line_MHz": 0.15}, "H7": {"Vzz_1e21_V_per_m2": 2.8, "asymmetry": 0.04, "isotope": "2H", "quadrupole_coupling_size_MHz": 0.193, "highest_NQR_line_MHz": 0.147}, "N1": {"Vzz_1e21_V_per_m2": -7.75, "asymmetry": 0.06, "isotope": "14N", "quadrupole_coupling_size_MHz": 3.83, "highest_NQR_line_MHz": 2.93}, "N2": {"Vzz_1e21_V_per_m2": -8.66, "asymmetry": 0.01, "isotope": "14N", "quadrupole_coupling_size_MHz": 4.28, "highest_NQR_line_MHz": 3.22}, "S1": {"Vzz_1e21_V_per_m2": 14.6, "asymmetry": 0.52, "isotope": "33S", "quadrupole_coupling_size_MHz": 24.5, "highest_NQR_line_MHz": 12.8}, "S2": {"Vzz_1e21_V_per_m2": 17.3, "asymmetry": 0.69, "isotope": "33S", "quadrupole_coupling_size_MHz": 29.0, "highest_NQR_line_MHz": 15.6}, "Cl": {"Vzz_1e21_V_per_m2": 36.3, "asymmetry": 0.08, "Vzz_axis": "towards a neighbouring C", "isotope": "35Cl", "quadrupole_coupling_size_MHz": 71.8, "highest_NQR_line_MHz": 35.9}}}, "ground_state": {"method": "r²SCAN+rVV10", "program": "dft", "energy_above_hull_meV_per_atom": 323, "magnetic_order": "none"}, "notes_on_the_results": {"notes": ["Among the atoms of Cl, Vzz lies along 2 different directions.", "By Löwdin's projections, Cl's p orbital along the axis of Vzz holds 1.25 electrons, and the two across it 1.92 each on average. These counts move charge from anions to cations, so they compare only between sites with like neighbours, and to about 0.03 electron. In our tests such counts followed large changes of a gradient, but not always those of about 10%.", "The remaining notes are on the crystal's structure and ground state.", "Its volume ends 7% smaller than in the measured structure from which it began. The calculation leaves out thermal and zero-point expansion.", "In our tests on crystals of molecules, so narrow a gap in r²SCAN+rVV10 was typically 25 to 40% narrower than HSE06's, which may itself be too narrow."]}, "run_times": {"this_property": ["r²SCAN+rVV10 single point with electric field gradients (42 atoms, 80 k-points): 29 s on 16 vCPUs (AMD EPYC).", "r²SCAN+rVV10 single point (42 atoms, 80 k-points): 39 s on 16 vCPUs (AMD EPYC).", "Together these used 18 vCPU-minutes."]}}